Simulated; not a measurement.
{"formula": "Sc4MgHf", "space_group": "P4/mmm", "property": "Bader charges", "method": {"name": "r²SCAN, with Bader's analysis of the density", "program": "our DFT code", "known_error": "In our tests on over 100 crystals, our DFT code's and VASP's mean charges of an element differed by 0.01 e in the median, and by about 0.3 e at most, in perchlorates, where our DFT code's match a calculation with all the electrons."}, "notes": ["Sites are numbered by element in the order of the structure's list, and are given only where an element's atoms differ by 0.05 e or more.", "A Bader charge is not an oxidation state: in a salt it's usually smaller, and in an alloy it also counts how the atoms share the space.", "Our own script averages the atoms' charges, and gives any maximum of the density on a bond between two like atoms of a non-metal or metalloid to those atoms.", "Electrons between the atoms, as in an electride, count as an atom's unless the density has a maximum there.", "The values leave out spin–orbit coupling.", "The remaining notes are on the crystal's structure and ground state.", "r²SCAN can give a metal moments that are too large, or that the real one lacks, and can choose the wrong order."], "values": {"mean_charges_e": {"Sc": 0.55, "Mg": -0.77, "Hf": -1.45}, "charges_of_unlike_sites_e": {"Sc1": 0.92, "Sc2": 0.19}, "mean_basin_volumes_Å3": {"Sc": 20.1, "Mg": 28.3, "Hf": 35.3}}, "structure": {"cell": {"a": 3.265, "c": 13.5}, "sites": [["Sc", "2g", 0, 0, 0.3379], ["Sc", "2h", 0.5, 0.5, 0.1661], ["Mg", "1a", 0, 0, 0], ["Hf", "1d", 0.5, 0.5, 0.5]], "relaxed_in": "r²SCAN", "starting_structure": "a calculated one from the Alexandria database"}, "ground_state": {"method": "r²SCAN", "program": "our DFT code", "energy_above_hull_meV_per_atom": 52, "magnetic_order": "antiferromagnetic"}, "run_times": {"this_property": ["Our DFT code, r²SCAN single point with Bader charges (6 atoms, 676 k-points, spin-polarised): 2.5 min on 4 vCPUs (AMD EPYC)."]}}